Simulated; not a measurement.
{"material": "Sb(0001) on MgO(110) (rock salt structure)", "family": "metal films on oxides and halides", "design": {"metal": "Sb(0001)", "substrate": "MgO(110)"}, "interface": "Sb(0001) on MgO(110) (rock salt structure)", "metal_structure": "α-arsenic", "model": "A clean film on a clean face, at 0 K. It is strained to a common cell with at least six of its atoms to a layer, and never to a smaller one or a multiple of that, even where the two lattices match, so it usually meets the face at many different sites. The work of adhesion is the work to part them, or twice the metal's surface energy if that is less. The contact angle follows from it by the Young–Dupré equation.", "method": "r²SCAN+rVV10 with PAW at 450 eV, in the DFT code. The learned potential PET-MAD searched for the face's reconstruction and the film's placing, and DFT relaxed the lowest that it found, with the ceramic's lower half held and the film's outer layers rigid. There is no dipole correction. Each material's crystal and surface energy, and an insulator's band edges, were calculated once beforehand, and aren't among this design's timed runs.", "check_against_measurements": {"summary": "The work of adhesion was compared with published wetting, mostly read at second hand (Harding 1970, Ogino 1973, Li 1992, Gladkikh 2015, and others). Nearly all is of liquid drops, whose works were divided by 0.78, the median ratio of the liquids' measured tensions to the calculated surface energies. On 46 pairs, changes were 0.73 J/m² off, against 0.84 for predicting none, but changes of substrate alone were no better than predicting none, and Fe, Co and Ni on silica came out about 1 J/m² too low. So the least change is supported only for a change of metal. A single contact angle, fitted to all pairs, does better, at 0.60. Pairs that reacted in the laboratory were left out, though some are allowed here, such as Ti on MgO. The angle was not scored, and the height and the barrier are unchecked. Three pairs that were found later, on Y₂O₃ and BaTiO₃, were missed by 0.4 to 0.6 J/m², and leave those figures nearly as they are. Only 16 of the listed crystals were compared, so the rest are unchecked, as are films of Sb, Bi and compounds.", "properties": {"work of adhesion": {"bar": "missed, with an error in a change of 0.73 J/m² where at most 0.45 was allowed, and 73% of signs right where 80% were needed", "least_change_taken_as_resolved": "0.8 J/m²"}}, "failed": {"a work of adhesion's change between two substrates": "an error in a change of 0.68 J/m², against a bar of 0.45 and 0.60 for predicting no change"}}, "work_of_adhesion_J_per_m2": 0.56, "work_to_part_J_per_m2": 0.56, "work_to_part_before_sides_relax_J_per_m2": 0.57, "work_to_part_by_PET_MAD_J_per_m2": 0.36, "given_back_as_sides_relax_J_per_m2": {"film": 0.01, "ceramic": 0.01}, "contact_angle_degrees": 31, "metal_surface_energy_J_per_m2": 0.3, "ceramic_surface_energy_mean_of_both_faces_J_per_m2": 2.67, "first_layer_above_highest_ceramic_atom_angstrom": 2.59, "first_layer_to_nearest_ceramic_atom": {"Sb–O": {"least_angstrom": 2.87, "mean_angstrom": 2.98, "film_atoms": 6, "film_atoms_near_the_least": 6, "near_means_within_angstrom": 0.35}, "Sb–Mg": {"least_angstrom": 2.95, "mean_angstrom": 3.03, "film_atoms": 6, "film_atoms_near_the_least": 6, "near_means_within_angstrom": 0.35}}, "in_the_top_angstrom_of_a_cell_of_the_bare_face": "1 O and 1 Mg", "area_angstrom2": 99.6, "film_principal_strains": [0.0553, -0.0306], "angle_as_laid_between_film_shortest_in_plane_bond_and_face_shortest_repeat_degrees": 27.9, "k_mesh": [6, 1, 1], "electron_barrier_with_HSE06_edges_eV": 4.0, "ceramic_HSE06_gap_on_its_mesh_eV": 6.61, "barrier_range_over_the_middle_atoms_eV": 0.26, "barrier_definition": "The bulk's HSE06 conduction edge, lined up on the electrostatic potential at the slab's middle atoms, less the slab's r²SCAN+rVV10 Fermi level. The range is the span of those atoms' line-ups. That span is between single sites of a thin, relaxed slab, and isn't the mean's error. In 173 test designs the innermost atoms alone moved the mean by at most about 0.25 eV.", "bulk_HSE06_and_r2SCAN_edges_seconds_on_16_CPUs": 3, "crystals": ["Sb is indexed in R-3m, with a = 4.328 Å, c = 11.344 Å, as DFT relaxed it. It started from the Crystallography Open Database's entry 9009655, which PET-MAD relaxed first."], "structure_relaxed_by_PET_MAD": {"cell_angstrom": [[0.0, 4.195, 0.0], [-23.732, 0.0, 0.0], [0.0, 0.0, 30.308]], "elements": ["O", "O", "O", "O", "O", "O", "O", "O", "Mg", "Mg", "Mg", "Mg", "Mg", "Mg", "Mg", "Mg", "O", "O", "O", "O", "O", "O", "O", "O", "Mg", "Mg", "Mg", "Mg", "Mg", "Mg", "Mg", "Mg", "O", "O", "O", "O", "O", "O", "O", "O", "Mg", "Mg", "Mg", "Mg", "Mg", "Mg", "Mg", "Mg", "O", "O", "O", "O", "O", "O", "O", "O", "Mg", "Mg", "Mg", "Mg", "Mg", "Mg", "Mg", "Mg", "O", "O", "O", "O", "O", "O", "O", "O", "Mg", "Mg", "Mg", "Mg", "Mg", "Mg", "Mg", "Mg", "O", "O", "O", "O", "O", "O", "O", "O", "Mg", "Mg", "Mg", "Mg", "Mg", "Mg", "Mg", "Mg", "Sb", "Sb", "Sb", "Sb", "Sb", "Sb", "Sb", "Sb", "Sb", "Sb", "Sb", "Sb", "Sb", "Sb", "Sb", "Sb", "Sb", "Sb", "Sb", "Sb", "Sb", "Sb", "Sb", "Sb", "Sb", "Sb", "Sb", "Sb", "Sb", "Sb", "Sb", "Sb", "Sb", "Sb", "Sb", "Sb"], "positions_angstrom": [[-20.768, 2.1, 5.5], [-17.802, 2.1, 5.5], [-14.835, 2.1, 5.5], [-11.869, 2.1, 5.5], [-8.902, 2.1, 5.5], [-5.936, 2.1, 5.5], [-2.969, 2.1, 5.5], [-0.003, 2.1, 5.5], [-20.768, 4.195, 5.569], [-17.801, 4.195, 5.569], [-14.835, 4.195, 5.569], [-11.868, 4.195, 5.569], [-8.902, 4.195, 5.569], [-5.935, 4.195, 5.569], [-2.969, 4.195, 5.569], [-0.002, 4.195, 5.569], [-19.284, 0.0, 6.916], [-16.317, 0.0, 6.916], [-13.351, 0.0, 6.916], [-10.384, 0.0, 6.916], [-7.418, 0.0, 6.916], [-4.452, 0.0, 6.916], [-1.485, 0.0, 6.916], [-22.25, 0.0, 6.916], [-19.283, 2.097, 6.87], [-16.317, 2.097, 6.87], [-13.35, 2.097, 6.87], [-10.384, 2.097, 6.87], [-7.417, 2.097, 6.87], [-4.451, 2.097, 6.87], [-1.484, 2.097, 6.87], [-22.25, 2.097, 6.87], [-20.765, 2.098, 8.44], [-17.799, 2.098, 8.44], [-14.832, 2.098, 8.44], [-11.866, 2.098, 8.44], [-8.899, 2.098, 8.44], [-5.933, 2.098, 8.44], [-2.966, 2.098, 8.44], [0.0, 2.098, 8.44], [-20.765, 0.0, 8.44], [-17.799, 0.0, 8.44], [-14.832, 0.0, 8.44], [-11.866, 0.0, 8.44], [-8.899, 0.0, 8.44], [-5.933, 0.0, 8.44], [-2.966, 0.0, 8.44], [0.0, 0.0, 8.44], [-19.285, -0.001, 9.875], [-16.313, 0.0, 9.877], [-13.346, 0.0, 9.884], [-10.385, 0.001, 9.885], [-7.418, 0.001, 9.877], [-4.447, -0.001, 9.873], [-1.48, -0.001, 9.885], [-22.251, -0.001, 9.886], [-19.283, 2.096, 9.889], [-16.314, 2.097, 9.888], [-13.347, 2.097, 9.893], [-10.383, 2.097, 9.894], [-7.416, 2.098, 9.89], [-4.449, 2.096, 9.887], [-1.482, 2.096, 9.893], [-22.248, 2.096, 9.895], [-20.774, 2.102, 11.409], [-17.798, 2.095, 11.403], [-14.822, 2.094, 11.411], [-11.864, 2.106, 11.414], [-8.908, 2.093, 11.412], [-5.934, 2.1, 11.403], [-2.956, 2.1, 11.407], [0.002, 2.088, 11.418], [-20.766, 4.198, 11.467], [-17.799, 4.192, 11.454], [-14.828, 4.191, 11.464], [-11.864, 4.203, 11.471], [-8.901, 4.189, 11.466], [-5.932, 4.196, 11.453], [-2.963, 4.197, 11.463], [0.003, 4.184, 11.471], [-19.274, 0.033, 12.796], [-16.321, -0.044, 12.795], [-13.354, 0.022, 12.829], [-10.377, 0.011, 12.829], [-7.408, -0.036, 12.798], [-4.454, 0.04, 12.789], [-1.488, -0.025, 12.829], [-22.244, -0.013, 12.834], [-19.286, 2.107, 12.772], [-16.312, 2.08, 12.764], [-13.341, 2.109, 12.791], [-10.39, 2.1, 12.796], [-7.419, 2.085, 12.771], [-4.445, 2.113, 12.766], [-1.481, 2.082, 12.788], [-22.251, 2.091, 12.796], [-11.978, 3.024, 15.593], [-31.791, 5.23, 15.635], [-19.923, 2.992, 15.644], [-15.931, 5.23, 15.628], [-27.787, 2.999, 15.656], [-23.848, 5.205, 15.573], [-10.649, 5.157, 17.095], [-30.411, 3.105, 17.113], [-18.544, 5.121, 17.103], [-14.567, 3.113, 17.101], [-26.425, 5.12, 17.108], [-22.512, 3.075, 17.096], [-13.077, 5.162, 19.516], [-9.122, 3.065, 19.516], [-20.987, 5.162, 19.516], [-17.032, 3.065, 19.516], [-28.898, 5.162, 19.516], [-24.943, 3.065, 19.516], [-11.758, 3.065, 21.026], [-31.535, 5.162, 21.026], [-19.669, 3.065, 21.026], [-15.714, 5.162, 21.026], [-27.58, 3.065, 21.026], [-23.624, 5.162, 21.026], [-10.44, 5.162, 23.298], [-30.216, 3.065, 23.298], [-18.35, 5.162, 23.298], [-14.395, 3.065, 23.298], [-26.261, 5.162, 23.298], [-22.306, 3.065, 23.298], [-13.077, 5.162, 24.808], [-9.122, 3.065, 24.808], [-20.987, 5.162, 24.808], [-17.032, 3.065, 24.808], [-28.898, 5.162, 24.808], [-24.943, 3.065, 24.808]]}, "structure_relaxed_by_DFT": {"cell_angstrom": [[0.0, 4.195, 0.0], [-23.732, 0.0, 0.0], [0.0, 0.0, 30.308]], "elements": ["O", "O", "O", "O", "O", "O", "O", "O", "Mg", "Mg", "Mg", "Mg", "Mg", "Mg", "Mg", "Mg", "O", "O", "O", "O", "O", "O", "O", "O", "Mg", "Mg", "Mg", "Mg", "Mg", "Mg", "Mg", "Mg", "O", "O", "O", "O", "O", "O", "O", "O", "Mg", "Mg", "Mg", "Mg", "Mg", "Mg", "Mg", "Mg", "O", "O", "O", "O", "O", "O", "O", "O", "Mg", "Mg", "Mg", "Mg", "Mg", "Mg", "Mg", "Mg", "O", "O", "O", "O", "O", "O", "O", "O", "Mg", "Mg", "Mg", "Mg", "Mg", "Mg", "Mg", "Mg", "O", "O", "O", "O", "O", "O", "O", "O", "Mg", "Mg", "Mg", "Mg", "Mg", "Mg", "Mg", "Mg", "Sb", "Sb", "Sb", "Sb", "Sb", "Sb", "Sb", "Sb", "Sb", "Sb", "Sb", "Sb", "Sb", "Sb", "Sb", "Sb", "Sb", "Sb", "Sb", "Sb", "Sb", "Sb", "Sb", "Sb", "Sb", "Sb", "Sb", "Sb", "Sb", "Sb", "Sb", "Sb", "Sb", "Sb", "Sb", "Sb"], "positions_angstrom": [[-20.768, 2.1, 5.5], [-17.802, 2.1, 5.5], [-14.835, 2.1, 5.5], [-11.869, 2.1, 5.5], [-8.902, 2.1, 5.5], [-5.936, 2.1, 5.5], [-2.969, 2.1, 5.5], [-0.003, 2.1, 5.5], [-20.768, 4.195, 5.569], [-17.801, 4.195, 5.569], [-14.835, 4.195, 5.569], [-11.868, 4.195, 5.569], [-8.902, 4.195, 5.569], [-5.935, 4.195, 5.569], [-2.969, 4.195, 5.569], [-0.002, 4.195, 5.569], [-19.284, 0.0, 6.916], [-16.317, 0.0, 6.916], [-13.351, 0.0, 6.916], [-10.384, 0.0, 6.916], [-7.418, 0.0, 6.916], [-4.452, 0.0, 6.916], [-1.485, 0.0, 6.916], [-22.25, 0.0, 6.916], [-19.283, 2.097, 6.87], [-16.317, 2.097, 6.87], [-13.35, 2.097, 6.87], [-10.384, 2.097, 6.87], [-7.417, 2.097, 6.87], [-4.451, 2.097, 6.87], [-1.484, 2.097, 6.87], [-22.25, 2.097, 6.87], [-20.765, 2.098, 8.44], [-17.799, 2.098, 8.44], [-14.832, 2.098, 8.44], [-11.866, 2.098, 8.44], [-8.899, 2.098, 8.44], [-5.933, 2.098, 8.44], [-2.966, 2.098, 8.44], [0.0, 2.098, 8.44], [-20.765, 0.0, 8.44], [-17.799, 0.0, 8.44], [-14.832, 0.0, 8.44], [-11.866, 0.0, 8.44], [-8.899, 0.0, 8.44], [-5.933, 0.0, 8.44], [-2.966, 0.0, 8.44], [0.0, 0.0, 8.44], [-19.284, -0.001, 9.894], [-16.314, -0.0, 9.895], [-13.347, -0.001, 9.904], [-10.383, -0.0, 9.906], [-7.418, 0.0, 9.897], [-4.448, -0.001, 9.893], [-1.481, 0.0, 9.905], [-22.25, -0.0, 9.907], [-19.286, 2.097, 9.875], [-16.313, 2.097, 9.872], [-13.345, 2.097, 9.886], [-10.386, 2.098, 9.888], [-7.42, 2.098, 9.874], [-4.447, 2.097, 9.872], [-1.48, 2.098, 9.885], [-22.251, 2.097, 9.888], [-20.774, 2.102, 11.418], [-17.799, 2.093, 11.399], [-14.825, 2.093, 11.412], [-11.864, 2.102, 11.429], [-8.906, 2.093, 11.419], [-5.935, 2.099, 11.399], [-2.958, 2.099, 11.41], [0.002, 2.092, 11.431], [-20.771, 4.198, 11.458], [-17.802, 4.192, 11.435], [-14.824, 4.192, 11.451], [-11.864, 4.198, 11.474], [-8.908, 4.192, 11.456], [-5.932, 4.197, 11.435], [-2.962, 4.196, 11.452], [0.002, 4.191, 11.471], [-19.27, 0.025, 12.807], [-16.324, -0.04, 12.81], [-13.36, 0.019, 12.849], [-10.372, 0.003, 12.854], [-7.404, -0.028, 12.817], [-4.458, 0.034, 12.803], [-1.49, -0.023, 12.851], [-22.244, -0.004, 12.859], [-19.282, 2.093, 12.749], [-16.315, 2.096, 12.737], [-13.347, 2.099, 12.787], [-10.384, 2.095, 12.799], [-7.415, 2.102, 12.746], [-4.448, 2.096, 12.74], [-1.486, 2.095, 12.784], [-22.247, 2.1, 12.798], [-12.019, 3.098, 15.444], [-31.858, 5.161, 15.427], [-19.978, 3.082, 15.48], [-15.955, 5.169, 15.468], [-27.805, 3.078, 15.499], [-23.888, 5.145, 15.4], [-10.711, 5.191, 16.978], [-30.482, 3.077, 16.928], [-18.607, 5.171, 16.96], [-14.611, 3.084, 16.98], [-26.461, 5.167, 16.986], [-22.584, 3.056, 16.964], [-13.052, 5.17, 19.296], [-9.097, 3.072, 19.296], [-20.963, 5.17, 19.296], [-17.007, 3.072, 19.296], [-28.873, 5.17, 19.296], [-24.918, 3.072, 19.296], [-11.734, 3.072, 20.807], [-31.51, 5.17, 20.807], [-19.644, 3.072, 20.807], [-15.689, 5.17, 20.807], [-27.555, 3.072, 20.807], [-23.599, 5.17, 20.807], [-10.415, 5.17, 23.078], [-30.192, 3.072, 23.078], [-18.326, 5.17, 23.078], [-14.37, 3.072, 23.078], [-26.236, 5.17, 23.078], [-22.281, 3.072, 23.078], [-13.052, 5.17, 24.588], [-9.097, 3.072, 24.588], [-20.963, 5.17, 24.588], [-17.007, 3.072, 24.588], [-28.873, 5.17, 24.588], [-24.918, 3.072, 24.588]]}, "run_times": ["search of a film's placings with PET-MAD (132 atoms): 99 s on 16 vCPUs (AMD EPYC).", "r²SCAN+rVV10 relaxation of a slab, 5 runs (36 to 132 atoms): 42 to 201 s each on 16 vCPUs (AMD EPYC, Intel Xeon).", "r²SCAN+rVV10 levels of a slab (132 atoms): 88 s on 16 vCPUs (AMD EPYC)."]}